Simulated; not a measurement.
{"formula": "YCu2Ga5", "space_group": "Immm", "property": "optical response and colour of a metal", "method": {"name": "r²SCAN", "program": "dft", "known_error": "In our tests on 21 metals, its reflectance near 633 nm missed the measured one by 4 percentage points in the median, but by 19 to 28 in copper, TiN and AuAl₂, and in an earlier test by 38 in VN."}, "notes": ["The spectrum is that of independent particles, without local fields or spin–orbit coupling. The free electrons' damping isn't calculated, but taken as 0.1 eV. The transitions between bands are smeared by 0.1 eV, and their lifetimes, which would smooth peaks and dips, are left out.", "A reflectance is a flat surface's at normal incidence, and the colour is that of its mirror reflection in daylight. They and ε are means over polarisations. The film is free-standing and has that mean ε, and the sunlight is AM1.5G. The sphere is far smaller than the wavelength, and a value for a range is a mean over photon energy.", "r²SCAN puts the filled d bands of Cu too high, so any transitions from them begin too low, in a true metal by some tenths of an eV.", "The lowest plasmon is taken as the first energy at which ε₁ rises through zero with an ε₂ under 2, or under 5 if that zero is sharp. The strongest peak of energy loss can lie far higher. Over 8 eV ε₁ often grazes zero, so the plasmon can be many eV wide, and another zero could have counted. Its energy hasn't been tested against measurement."], "values": {"unscreened_plasma_energy_of_free_electrons_eV": 5.27, "least_unscreened_plasma_energy_over_polarisations_eV": 4.39, "polarisation_of_plasmon_and_onset": "along a", "lowest_plasmon_eV": 14.19, "interband_onset_eV": null, "reflectance_percent": {"450 nm": 69, "550 nm": 70, "633 nm": 67, "650 nm": 66}, "permittivity_at_633_nm": {"ε1": -6.2, "ε2": 41}, "interband_ε2": {"0.5 eV": 60, "0.75 eV": 47, "1 eV": 51, "1.25 eV": 47, "1.5 eV": 43, "2 eV": 40, "3 eV": 17, "5 eV": 6.5}, "plasmonic_quality_−ε1/ε2_at_633_nm": 0.15, "colour_CIELAB": {"L*": 87, "a*": -2, "b*": 1, "C*": 2}, "sunlight_absorbed_by_an_opaque_piece_percent": 31, "daylight_through_a_10_nm_film_percent": 11, "width_of_hyperbolic_range_eV": 0.0, "absorption_of_a_small_sphere_in_water_um2_per_um3": {"400 to 700 nm": 9.3, "700 to 1350 nm": 3.1}, "mean_interband_ε2_from_800_to_2500_nm": 49}, "structure": {"cell": {"a": 3.931, "b": 7.014, "c": 9.65}, "sites": [["Y", "2a", 0, 0, 0], ["Cu", "4j", 0.5, 0, 0.249], ["Ga", "2d", 0.5, 0, 0.5], ["Ga", "8l", 0, 0.191, 0.3532]], "relaxed_in": "r²SCAN", "starting_structure": "a guess, made by putting other elements into a known structure and scaling its cell"}, "ground_state": {"method": "r²SCAN", "program": "dft", "energy_above_hull_meV_per_atom": 73, "magnetic_order": "none"}, "notes_on_the_results": {"notes": ["The free electrons' plasma energy is 5.27 eV (6.0 along a, 4.4 along b and 5.3 along c). The plasmon is given for light polarised along a, where the crystal conducts best. That polarisation's ε₁ first rises through zero at 1.75 eV, but with an ε₂ of 34 that is too damped to count as a plasmon. The lowest zero that is sharp, or has little loss, is the plasmon at 14.19 eV.", "For light polarised along a, the ε₂ of the transitions between bands is already over 1 at 0.3 eV, the lowest energy that is looked at, so no onset is given. A clear window, in which it stays under 1 just above the plasmon, is looked for only where the plasmon lies under 5 eV.", "At 633 nm, depending on the polarisation, it reflects 65% along a, 67% along b and 69% along c, a contrast of 4 points.", "The absorption of a small sphere of it in water has no strong, clear peak between 0.5 and 5 eV, but rises to 73 μm² per μm³ by 5 eV. The sphere's plasmon needs ε₁ near −3.5 and a small ε₂.", "From 0.69 eV to 1.93 eV, ε₁ is negative for one polarisation and positive for another. But to count as hyperbolic it has to be larger in size than ε₂ in both, and no such range is 0.05 eV wide. Within that stretch it comes nearest at 0.82 eV, where ε is −20 + 52i along a, 15 + 39i along b and −14 + 67i along c."]}, "run_times": {"this_property": ["r²SCAN single point with independent-particle optics (8 atoms, 540 k-points, 270-point k-mesh for the optics, 105 bands, k·p interpolation between the k-points): 82 s on 4 vCPUs (AMD EPYC)."]}}